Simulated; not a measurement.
{"formula": "Fr2GeF6", "space_group": "P-3m1", "property": "refractive index and optical absorption", "method": {"name": "r²SCAN with spin–orbit coupling, by independent particles, with the shift that would give HSE06's gap without the coupling, and without excitons, local fields or phonons", "program": "dft", "known_error": "In our tests it missed 15 measured gaps of compounds of Tl, Pb or Bi by 0.4 eV on average, mostly too low, and eight refractive indices were 4% too high."}, "notes": ["Each transition is smeared by 0.1 eV, which limits how well an onset is placed.", "The onsets rest on HSE06's gap, which is too narrow in such halides, and leave out excitons, which lower a real edge and so take back part of that error. In our tests on five, that gap lay from 1.5 eV under the measured edge of absorption to 0.3 above it.", "The remaining notes are on the crystal's structure and ground state.", "Nearly all the compounds of Fr from which the hull is built are copies of like elements' compounds, so a missing competing phase is likelier than usual.", "The gap of a halide in r²SCAN is typically 25 to 35% too narrow, by our tests.", "With spin–orbit coupling a gap in r²SCAN is usually too narrow, so it needn't be nearer the real one than the gap without."], "structure": {"cell": {"a": 6.276, "c": 5.084}, "sites": [["Fr", "2d", "1/3", "2/3", 0.3012], ["Ge", "1a", 0, 0, 0], ["F", "6i", 0.1374, 0.8626, 0.7986]], "relaxed_in": "r²SCAN", "starting_structure": "a guess, made by putting other elements into another crystal's structure, with its cell estimated from like compounds, by learned potentials and a fit to DFT's volumes"}, "values": {"refractive_index_at_long_wavelengths": 1.52, "electronic_permittivity": 2.31, "refractive_index_at_589_nm": 1.53, "refractive_index_at_589_nm_by_polarisation": {"across c": 1.53, "along c": 1.52}, "birefringence_at_long_wavelengths": 0.007, "birefringence_at_589_nm": 0.007, "abbe_number": 87, "onset_of_direct_absorption_at_1_per_μm_eV": 8.08, "onset_above_band_gap_eV": 0.06, "onset_of_direct_absorption_at_10_per_μm_eV": 8.91, "direct_absorption_at_589_nm_per_μm": 0, "efficiency_of_an_ideal_solar_cell_0.5_μm_thick_by_direct_absorption_percent": 0.0}, "ground_state": {"method": "r²SCAN", "program": "dft", "energy_above_hull_meV_per_atom": 10, "magnetic_order": "none"}, "notes_on_the_results": {"notes": ["Every transition is moved up by 1.32 eV, which without the coupling would make the least direct gap 8.20 eV, as in HSE06. The coupling narrows r²SCAN's least direct gap by 0.19 eV, to 6.69 eV, which the shift makes 8.01 eV. It narrows r²SCAN's band gap by 0.19 eV, and the same change turns the 8.20 eV in HSE06 into 8.01 eV.", "Some polarisation reaches 1 per μm at 8.04 eV, and at 8.23 eV all of them do, a spread of 0.20 eV. By axis, it is first reached at 8.04 eV across c and 8.23 eV along c.", "Up to 15 eV, the mean ε₂, smoothed by 0.1 eV, has peaks of 1.2 at 9.9 eV and 3.7 at 13.1 eV.", "Without the coupling, by the same functional and shift, absorption would reach 1 per μm at 8.46 eV, which is 0.26 eV above its band gap of 8.20 eV; the index at 589 nm would be 1.53; the Abbe number would be 91.8; a film's efficiency would be 0.0%.", "HSE06's own gap with the coupling is 7.67 eV, where this spectrum takes 8.01.", "The remaining notes are on the crystal's structure and ground state.", "The crystal lies 10 meV per atom above another structure of this formula, one built by analogy with a form of Cs₂GeF₆, in space group Fm-3m."]}, "run_times": {"this_property": ["r²SCAN single point (9 atoms, 80 k-points): 10 s on 4 vCPUs (Intel Xeon).", "HSE06 single point with band energies (9 atoms, 36 k-points, bands at 2 k-points): 24 s on 16 vCPUs (Intel Xeon).", "r²SCAN+SOC single point with band energies (9 atoms, 80 k-points, with a search for the band edges over many further k-points): 43 s on 16 vCPUs (Intel Xeon).", "r²SCAN+SOC single point with independent-particle optics (9 atoms, 150 k-points, 9,600-point k-mesh for the optics, 80 empty bands): 48 min on 32 vCPUs (Intel Xeon).", "r²SCAN single point with independent-particle optics (9 atoms, 150 k-points, 9,600-point k-mesh for the optics, 40 empty bands): 5.5 min on 16 vCPUs (Intel Xeon).", "r²SCAN single point with independent-particle optics (9 atoms, 150 k-points, 40 empty bands, k·p interpolation between the k-points): 5.0 min on 4 vCPUs (Intel Xeon).", "Together these used 28 vCPU-hours."]}}